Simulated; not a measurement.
{"formula": "RbNa2Au3As2", "space_group": "R-3m", "property": "band gap under pressure", "method": {"name": "r²SCAN+rVV10, from cells of slightly less and more volume with the shape and atoms relaxed, at 0 K", "program": "dft", "known_error": "In our tests of r²SCAN on nine mostly stiff crystals without moments, the gap's dE/d ln V was on average 1.0 eV from the measured one and its dE/dP 7 meV per GPa, though a soft crystal's error per GPa can be many times that."}, "notes": ["The remaining notes are on the crystal's structure and ground state.", "The ground state's two gaps alone don't show whether spin–orbit coupling has inverted the bands.", "With spin–orbit coupling a gap in r²SCAN+rVV10 is usually too narrow, unless the bands are inverted, so it needn't be nearer the real one than the gap without."], "caution": "Some of these results are doubtful; see the notes after them.", "structure": {"cell": {"a": 5.815, "c": 19.708}, "sites": [["Rb", "3a", 0, 0, 0], ["Na", "6c", 0, 0, 0.417], ["Au", "9d", 0.5, 0, 0.5], ["As", "6c", 0, 0, 0.2623]], "relaxed_in": "r²SCAN+rVV10", "starting_structure": "a calculated one, made by putting other elements into a structure from the Materials Project or the Crystallography Open Database and relaxing it with the learned potential PET-OMat"}, "values": {"gap_slope_with_pressure_meV_per_GPa": null, "gap_slope_with_log_volume_eV": null, "least_direct_gap_slope_with_log_volume_eV": 4.83, "hydrostatic_bulk_modulus_GPa": 36.2}, "ground_state": {"method": "r²SCAN+rVV10", "program": "dft", "energy_above_hull_meV_per_atom": 0, "band_gap_eV": 0.41, "band_gap_with_spin_orbit_eV": 0.14, "magnetic_order": "none"}, "notes_on_the_results": {"notes": ["With 2% less and more volume (steps of 0.02 in ln V), and the shape and atoms relaxed, the pressure changes by +0.77 and −0.68 GPa, which is a bulk modulus of 36.2 GPa. Each 1% of volume changes a by 0.35% and c by 0.30%.", "The r²SCAN+rVV10 gap changes by −77 meV when squeezed and by +69 meV when stretched. Those make no single slope, as the bottom of the conduction bands moves to another k-point when squeezed. The squeezed side alone gives a dE/d ln V of 3.85 eV and the stretched side 3.45, and neither counts as a result.", "The least direct gap changes by −97 meV when squeezed and by +97 meV when stretched, so its dE/d ln V is 4.83 eV and its dE/dP is −133.7 meV per GPa.", "Spin–orbit coupling more than halves the gap in r²SCAN+rVV10, so these values, which leave it out, may be far off.", "The remaining notes are on the crystal's structure and ground state.", "In r²SCAN+rVV10, a gap as narrow as this crystal's is often half the real one, or less."]}, "run_times": {"this_property": ["r²SCAN+rVV10 relaxation in a fixed cell, 5 runs (8 atoms, 200 k-points): from 7 s (1 step) to 27 s (3 steps) on 16 vCPUs (Intel Xeon), summing to 70 s.", "r²SCAN+rVV10 single point with band energies, 3 runs (8 atoms): from 11 s (128 k-points, bands at 26 k-points) to 14 s (162 k-points, bands at 26 k-points) on 4 vCPUs (Intel Xeon), summing to 37 s.", "Together these used 21 vCPU-minutes."]}}